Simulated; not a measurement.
{"formula": "GdHCl2", "space_group": "P6_3/mmc", "property": "electric field gradients and quadrupole couplings", "method": {"name": "r²SCAN+rVV10", "program": "dft", "known_error": "In our tests on 74 crystals, none a known magnet or with a U, 83 quadrupole couplings lay typically 10% from the measured ones, but small ones can be far off, and in four salts with nearly degenerate d orbitals Fe's Mössbauer splittings were mostly 1.6 to 3 times too large."}, "notes": ["The gradients are for atoms at rest. Vzz is the tensor's principal value of largest size. A coupling is the size of eQVzz/h, for the isotope's tabulated quadrupole moment Q (Stone, IAEA, INDC(NDS)-0833, 2021).", "Spin–orbit coupling is left out, which can move the gradients at and beside Gd. In our tests it moved some heavy elements' by next to nothing, and Bi's in Bi₂Se₃ by over half.", "The gradient at Gd is less sure than the known error says: in our tests on three metals, Gd's was 0.4 to 1.6 times the measured one.", "The gradients are those of the magnetic state, whose order, uneven filling of the orbitals or slight distortion can give a site a gradient or an asymmetry that the structure's symmetry forbids. Where it makes a site's atoms differ, the largest is given. An NQR line leaves out the hyperfine field of that order, which would split it.", "Our tests had no ²H.", "The remaining notes are on the crystal's structure and ground state.", "The gap of a halide in r²SCAN+rVV10 is typically 25 to 35% too narrow, by our tests.", "r²SCAN+rVV10 can choose the wrong magnetic order, or give one to a crystal that really has none."], "values": {"sites": {"Gd": {"Vzz_1e21_V_per_m2": 12.8, "asymmetry": 0.0, "isotope": "155Gd", "quadrupole_coupling_size_MHz": 393, "highest_NQR_line_MHz": 196}, "H": {"Vzz_1e21_V_per_m2": -0.54, "asymmetry": 0.0, "isotope": "2H", "quadrupole_coupling_size_MHz": 0.037, "highest_NQR_line_MHz": 0.028}, "Cl": {"Vzz_1e21_V_per_m2": 0.34, "asymmetry": 0.03, "Vzz_axis": "along c", "isotope": "35Cl", "quadrupole_coupling_size_MHz": 0.668, "highest_NQR_line_MHz": 0.334}}}, "structure": {"cell": {"a": 3.782, "c": 12.927}, "sites": [["Gd", "2b", 0, 0, 0.25], ["H", "2c", "1/3", "2/3", 0.25], ["Cl", "4f", "1/3", "2/3", 0.6139]], "relaxed_in": "r²SCAN+rVV10", "starting_structure": "a calculated one from the Open Quantum Materials Database"}, "ground_state": {"method": "r²SCAN+rVV10", "program": "dft", "energy_above_hull_meV_per_atom": 0, "magnetic_order": "antiferromagnetic"}, "notes_on_the_results": {"notes": ["Among the atoms of Cl, Vzz lies along 2 different directions.", "By Löwdin's projections, Cl's p orbital along the axis of Vzz holds 1.80 electrons, and the two across it 1.80 each on average. These counts move charge from anions to cations, so they compare only between sites with like neighbours, and to about 0.03 electron. In our tests an imbalance of under 0.2 electron followed the gradient poorly."]}, "run_times": {"this_property": ["r²SCAN+rVV10 single point with electric field gradients (16 atoms, 150 k-points, spin-polarised): 21 s on 16 vCPUs (Intel Xeon).", "r²SCAN+rVV10 single point (16 atoms, 150 k-points, spin-polarised): 22 s on 16 vCPUs (Intel Xeon).", "Together these used 11 vCPU-minutes."]}}